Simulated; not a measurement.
{"formula": "LaNb(PO4)2(SO4)", "space_group": "Cc", "property": "phonon spectrum", "method": {"name": "harmonic phonons by finite displacements in r²SCAN", "program": "The DFT code for the forces and phonopy 4.13 for the interpolation, with our own scripts for the force constants and sums", "known_error": "In our tests of r²SCAN on insulators without moments, the highest optical frequency at Γ, without any longitudinal shift, was typically 1.3% from the measured one (91 crystals) and the entropy at 298 K 1.2% (62), with nine in ten within about 6 and 4%, but one soft polar mode was 30% too low."}, "notes": ["The force constants are from frozen waves at 6 distinct wavevectors, on a superlattice that is at least 18 Å across.", "The LO–TO splitting is from Born charges and ε∞ found by perturbation theory with r²SCAN.", "The optical frequencies at Γ are without the shift of the longitudinal modes.", "The sums over the modes are given whether or not the crystal survives to each temperature, and leave out anharmonicity and thermal expansion.", "An instability between the calculated wavevectors could be missed, as could a weak one to a uniform strain.", "The Debye temperature is that of a Debye spectrum with the same mean frequency, and can lie far from the usual one, which rests on the sound waves.", "The dispersion's lines are in the reciprocal axes of the conventional cell, and run from Γ up to the wave that doubles the primitive cell. A point with * is interpolated, which is least sure for the lowest branches, and can make a real mode imaginary. At ζ = 0 the longitudinal modes have their shift for that direction. Only the lowest and the highest modes are listed, and … stands for the rest.", "Wavevectors q are in the reciprocal axes of the conventional cell.", "The remaining notes are on the crystal's structure and ground state.", "The gap in r²SCAN is typically 20 to 30% too narrow, by our tests."], "caution": "Some of these results are doubtful; see the notes after them.", "values": {"has_imaginary_modes": null, "highest_frequency_cm-1": 1307, "optical_frequencies_at_gamma_cm-1": [40, 49, 55, 83, 86, 87, 104, 106, 108, 108, 112, 119, 124, 130, 133, 140, 141, 148, 151, 151, 164, 164, 166, 174, 176, 179, 185, 199, 200, 211, 211, 215, 229, 233, 240, 252, 255, 264, 269, 271, 285, 340, 358, 364, 372, 387, 393, 408, 409, 414, 417, 421, 428, 432, 439, 451, 451, 524, 537, 538, 543, 557, 577, 582, 586, 592, 596, 603, 606, 618, 631, 633, 640, 650, 651, 803, 816, 838, 906, 920, 932, 949, 966, 979, 1016, 1050, 1097, 1102, 1107, 1125, 1135, 1156, 1162, 1190, 1191, 1205, 1215, 1228, 1306], "highest_longitudinal_frequency_at_gamma_cm-1": 1307, "frequencies_at_zone_boundary_cm-1": {"q = (1, 0, 0)": [15, 44, 46, 57, 60, 67, 74, 76, 81, 83, 88, 90, 95, 106, 114, 117, 123, 131, 135, 142, 148, 158, 161, 165, 166, 180, 183, 194, 195, 197, 200, 203, 205, 212, 215, 222, 227, 233, 256, 258, 263, 267, 288, 293, 337, 362, 375, 386, 391, 395, 407, 409, 415, 416, 423, 425, 431, 434, 448, 454, 524, 540, 540, 547, 570, 579, 586, 589, 591, 597, 603, 606, 619, 630, 631, 645, 650, 651, 807, 812, 870, 927, 932, 947, 952, 970, 986, 1015, 1058, 1073, 1106, 1108, 1140, 1150, 1159, 1164, 1183, 1193, 1203, 1224, 1282, 1294], "q = (1/2, 1/2, 1/2)": [36, 36, 48, 52, 64, 65, 72, 79, 80, 85, 87, 91, 93, 104, 108, 119, 124, 130, 138, 143, 152, 155, 159, 163, 165, 176, 183, 190, 192, 200, 201, 203, 206, 211, 220, 225, 227, 236, 246, 259, 268, 275, 282, 294, 339, 363, 381, 384, 388, 393, 405, 407, 413, 418, 420, 426, 429, 435, 452, 455, 534, 535, 538, 545, 560, 584, 586, 590, 590, 597, 604, 605, 617, 631, 632, 641, 651, 652, 811, 827, 848, 905, 931, 947, 956, 964, 1010, 1013, 1062, 1080, 1103, 1111, 1129, 1135, 1173, 1174, 1187, 1190, 1205, 1226, 1275, 1295], "q = (1/2, 1/2, 0)": [37, 41, 48, 50, 59, 62, 80, 81, 87, 89, 94, 99, 114, 118, 122, 124, 133, 135, 138, 143, 145, 151, 155, 160, 166, 172, 177, 183, 190, 199, 203, 208, 212, 214, 222, 226, 232, 234, 241, 248, 256, 264, 279, 298, 357, 365, 370, 384, 394, 399, 408, 411, 414, 417, 420, 428, 432, 442, 451, 456, 525, 537, 540, 546, 574, 578, 586, 590, 591, 593, 600, 606, 627, 630, 633, 641, 648, 651, 806, 829, 850, 922, 926, 955, 959, 971, 985, 1017, 1062, 1081, 1107, 1112, 1114, 1157, 1160, 1169, 1182, 1198, 1208, 1216, 1283, 1293], "q = (1, 0, 1/2)": [38, 38, 49, 49, 62, 62, 81, 81, 88, 88, 98, 98, 116, 116, 119, 119, 137, 137, 142, 142, 146, 146, 159, 159, 166, 166, 180, 180, 198, 198, 202, 202, 211, 211, 228, 228, 236, 236, 244, 244, 264, 264, 278, 278, 362, 362, 380, 380, 396, 396, 405, 405, 419, 419, 431, 431, 437, 437, 451, 451, 534, 534, 542, 542, 574, 574, 587, 587, 591, 591, 603, 603, 626, 626, 639, 639, 650, 650, 825, 825, 878, 878, 942, 942, 951, 951, 1014, 1014, 1074, 1074, 1105, 1105, 1130, 1130, 1174, 1174, 1190, 1190, 1210, 1210, 1288, 1288], "q = (0, 0, 1/2)": [48, 48, 65, 65, 67, 67, 84, 84, 86, 86, 102, 102, 112, 112, 121, 121, 131, 131, 141, 141, 148, 148, 153, 153, 171, 171, 179, 179, 186, 186, 204, 204, 217, 217, 225, 225, 237, 237, 243, 243, 263, 263, 282, 282, 356, 356, 389, 389, 394, 394, 411, 411, 417, 417, 424, 424, 441, 441, 452, 452, 534, 534, 540, 540, 577, 577, 586, 586, 590, 590, 603, 603, 631, 631, 636, 636, 649, 649, 818, 818, 890, 890, 938, 938, 954, 954, 1011, 1011, 1076, 1076, 1103, 1103, 1127, 1127, 1176, 1176, 1185, 1185, 1215, 1215, 1293, 1293]}, "dispersion_cm-1": {"(ζ, 0, 0)": {"ζ = 0": [0, 0, 0, 40, 49, 55, 83, 87, 87, 104, 106, 108, 109, 112, 119, 124, 130, "…", 1193, 1205, 1215, 1272, 1306], "ζ = 1/2*": [26, 31, 45, 52, 59, 60, 77, 84, 87, 95, 97, 97, 108, 111, 120, 120, "…", 1193, 1208, 1213, 1278, 1301], "ζ = 1": [15, 44, 46, 57, 60, 67, 74, 75, 81, 83, 88, 89, 95, 106, 114, "…", 1193, 1203, 1224, 1282, 1294]}, "(0, ζ, 0)": {"ζ = 0": [0, 0, 0, 41, 49, 55, 83, 86, 87, 104, 106, 108, 108, 112, 119, 124, 130, "…", 1197, 1215, 1228, 1255, 1307], "ζ = 1/2*": [30, 40, 47, 53, 56, 64, 75, 79, 83, 87, 90, 95, 103, 116, 119, "…", 1198, 1205, 1226, 1275, 1297], "ζ = 1": [15, 44, 46, 57, 60, 67, 74, 75, 81, 83, 88, 89, 95, 106, 114, "…", 1193, 1203, 1224, 1282, 1294]}, "(0, 0, ζ)": {"ζ = 0": [0, 0, 0, 40, 49, 55, 83, 87, 87, 104, 106, 108, 108, 112, 119, 124, 130, "…", 1193, 1205, 1223, 1277, 1306], "ζ = 1/4*": [36, 39, 41, 49, 60, 60, 83, 86, 91, 99, 101, 103, 105, 108, 119, 127, "…", 1190, 1208, 1221, 1281, 1303], "ζ = 1/2": [48, 48, 65, 65, 67, 67, 84, 84, 86, 86, 102, 102, 112, 112, 121, 121, 131, 131, 141, 141, 148, 148, 153, 153, 171, 171, 179, 179, 186, 186, "…", 1127, 1127, 1176, 1176, 1185, 1185, 1215, 1215, 1293, 1293]}}, "density_of_states": {"bin_width_cm-1": 100, "percent_of_modes": [12, 18, 13, 6, 10, 10, 8, 0, 3, 5, 4, 8, 4, 0]}, "mean_frequency_cm-1": 487, "mean_frequency_by_element_cm-1": {"La": 138, "Nb": 263, "P": 636, "S": 692, "O": 493}, "debye_temperature_of_the_mean_frequency_K": 934, "widest_gap_cm-1": 151, "branch_groups": [{"branches": 44, "range_cm-1": [0, 314], "kinetic_energy_percent": {"O": 65, "La": 13, "Nb": 11}}, {"branches": 16, "range_cm-1": [337, 460], "kinetic_energy_percent": {"O": 94}}, {"branches": 4, "range_cm-1": [524, 547], "kinetic_energy_percent": {"O": 70, "P": 28}}, {"branches": 8, "range_cm-1": [557, 607], "kinetic_energy_percent": {"O": 56, "P": 25, "S": 14}}, {"branches": 6, "range_cm-1": [617, 652], "kinetic_energy_percent": {"O": 67, "P": 20}}, {"branches": 2, "range_cm-1": [803, 838], "kinetic_energy_percent": {"O": 72, "P": 27}}, {"branches": 8, "range_cm-1": [848, 1020], "kinetic_energy_percent": {"O": 76, "P": 13}}, {"branches": 12, "range_cm-1": [1050, 1228], "kinetic_energy_percent": {"O": 70, "P": 18, "S": 12}}, {"branches": 2, "range_cm-1": [1255, 1307], "kinetic_energy_percent": {"O": 59, "P": 22, "S": 18}}], "zero_point_energy_meV_per_atom": 90.5, "vibrational_free_energy_meV_per_atom": {"50 K": 90, "100 K": 88, "200 K": 78, "298 K": 62, "600 K": -18, "1000 K": -177}, "vibrational_entropy_J_per_K_mol_atoms": {"50 K": 2.0, "100 K": 5.8, "200 K": 12.8, "298 K": 18.6, "600 K": 32.0, "1000 K": 43.5}, "isochoric_heat_capacity_J_per_K_mol_atoms": {"50 K": 3.5, "100 K": 7.6, "200 K": 12.9, "298 K": 16.3, "600 K": 21.5, "1000 K": 23.5}, "isochoric_specific_heat_at_298_K_J_per_g_K": 0.536, "mean_on_site_force_constant_N_per_m": {"La": 231, "Nb": 539, "P": 991, "S": 1235, "O": 351}, "rms_displacement_along_one_axis_at_298_K_Å": null, "rms_displacement_along_one_axis_at_0_K_Å": null, "rms_displacement_by_axis_at_298_K_Å": null}, "structure": {"cell": {"a": 15.672, "b": 9.022, "c": 9.307, "beta": 124.98}, "sites": [["La", "4a", -0.006, 0.2481, -0.0089], ["Nb", "4a", 0.2193, 0.2609, 0.6654], ["P", "4a", 0.1425, 0.4775, 0.8586], ["P", "4a", 0.4691, 0.345, 0.855], ["S", "4a", 0.2398, 0.0687, 0.3648], ["O", "4a", 0.0633, 0.4369, 0.2004], ["O", "4a", 0.0672, 0.2406, 0.5092], ["O", "4a", 0.1005, 0.3615, 0.9171], ["O", "4a", 0.1699, 0.1606, 0.2137], ["O", "4a", 0.216, 0.4124, 0.5152], ["O", "4a", 0.2172, 0.3983, 0.8187], ["O", "4a", 0.217, 0.092, 0.8142], ["O", "4a", 0.2229, 0.0914, 0.506], ["O", "4a", 0.3478, 0.097, 0.431], ["O", "4a", 0.3704, 0.2532, 0.8091], ["O", "4a", 0.4635, 0.5039, 0.4166], ["O", "4a", 0.4717, 0.3477, 0.6971]], "relaxed_in": "r²SCAN", "starting_structure": "a calculated one from the Materials Project"}, "ground_state": {"method": "r²SCAN", "program": "dft", "energy_above_hull_meV_per_atom": 62, "magnetic_order": "none"}, "notes_on_the_results": {"notes": ["The mode of 15 cm⁻¹ at the zone-boundary point q = (1, 0, 0) is within the calculation's noise of zero, and so might be imaginary.", "The zone's boundary is listed only where a wave doubles the cell. The softest mode there has 61% of its kinetic energy on O and 26% on La. O moves furthest.", "A mode at Γ or on the zone's boundary is too soft, beside the calculation's noise, to be sure of its frequency or that it's real, so the displacements are unsettled and may be far off, and the sums at 50 to 200 K are less sure than the rest.", "The remaining notes are on the crystal's structure and ground state.", "The crystal's relaxation moved far from the starting structure."]}, "run_times": {"this_property": ["r²SCAN single point, 460 runs: from 16 s (34 atoms, 48 k-points) to 2.5 min (68 atoms, 24 k-points) on 16 vCPUs, summing to 7.0 h.", "r²SCAN DFPT permittivity and Born charges with their ground state (34 atoms, 3×3×3 k-mesh, further k-points of its own for the field's response): 88 s on 16 vCPUs (Intel Xeon).", "phonopy, phonon spectrum and thermal properties from given force constants (34 atoms): 17 s on 4 vCPUs (AMD EPYC).", "phonopy, phonon density of states from given force constants (34 atoms): 8 s on 4 vCPUs (AMD EPYC).", "phonopy, phonon dispersion from given force constants (34 atoms): 3 s on 4 vCPUs (AMD EPYC).", "Together these used 113 vCPU-hours."]}}